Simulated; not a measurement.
{"formula": "Ba4Fe3O10", "space_group": "I4/mmm", "property": "relaxed structure and formation energy", "method": {"name": "r²SCAN+U (U = 2.5 eV on Fe)", "program": "dft", "known_error": "On oxides and halides with a U in our tests, it missed measured formation enthalpies by 0.03 eV per atom and volumes by 1% on average. Its competing phases and elements may have used any of our builds. Put on one zero, their energies agreed within 0.13 meV per atom in nine of ten, but about one magnetic run in fifty ended in another state."}, "notes": ["A learned potential took the relaxation's first steps, and DFT finished it. No distortion of lower symmetry was looked for, except any that an order of spins or orbitals brings, so the crystal may be unstable against one.", "The hull is built from a list of measured and predicted phases of these elements, in the same method. Most of those were relaxed by a learned potential and then loosely by DFT, which in a few left the potential's cell as it was.", "The energies of the metals with a U, and of O₂, F₂ and Cl₂, each have a shift that is fitted to measured formation enthalpies.", "The states at the Fermi level are averaged over about 0.1 eV.", "A label such as Ba1 counts that element's sites, in the structure's order.", "The formation energy is relative to bcc Ba, Fe's fitted energy and O₂'s fitted energy.", "r²SCAN+U can choose the wrong magnetic order, or give one to a crystal that really has none."], "caution": "Some of these results are doubtful; see the notes after them.", "structure": {"cell": {"a": 3.98, "c": 28.997}, "sites": [["Ba", "4e", 0, 0, 0.2991], ["Ba", "4e", 0, 0, 0.4321], ["Fe", "2a", 0, 0, 0], ["Fe", "4e", 0, 0, 0.137], ["O", "4c", 0, 0.5, 0], ["O", "4e", 0, 0, 0.0708], ["O", "4e", 0, 0, 0.2028], ["O", "8g", 0, 0.5, 0.1375]], "relaxed_in": "r²SCAN+U (U = 2.5 eV on Fe)", "before_relaxation": {"source": "a calculated one from the Alexandria database", "space_group": "I4/mmm", "cell": {"a": 4.051, "c": 29.378}, "sites": [["Ba", "4e", 0, 0, 0.2993], ["Ba", "4e", 0, 0, 0.4318], ["Fe", "2a", 0, 0, 0], ["Fe", "4e", 0, 0, 0.1375], ["O", "4c", 0, 0.5, 0], ["O", "4e", 0, 0, 0.0696], ["O", "4e", 0, 0, 0.204], ["O", "8g", 0, 0.5, 0.1373]]}}, "values": {"formation_energy_eV_per_atom": -2.277, "energy_above_hull_meV_per_atom": 24, "band_gap_eV": 0.0, "states_at_fermi_level_per_eV_per_atom": 0.12, "unenhanced_sommerfeld_coefficient_mJ_per_K2_per_mol_of_atoms": 0.29, "density_g_per_cm3": 6.34, "volume_Å3_per_atom": 13.51, "magnetic_order": "ferromagnetic", "kind_of_order_is_decided_in_this_method": true, "net_moment_μB_per_formula_unit": 12.0, "dimensions_of_bonding": 3, "is_polar": false, "nearest_neighbours_Å": {"Fe–O": 1.91, "Ba–O": 2.71}, "neighbours": {"Ba1": "9 O (4 at 2.71, 1 at 2.79 and 4 at 2.81 Å)", "Ba2": "12 O (4 at 2.80, 4 at 2.82 and 4 at 2.83 Å) [BaO₁₂ cuboctahedron]", "Fe1": "6 O (4 at 1.99 and 2 at 2.05 Å) [FeO₆ octahedron]", "Fe2": "6 O (1 at 1.91, 1 at 1.92 and 4 at 1.99 Å) [FeO₆ octahedron]", "O1, O2 and O4": "2 Fe at 1.92 to 2.05 Å (179 to 180° apart) and 4 Ba at 2.71 to 2.83 Å", "O3": "1 Fe at 1.91 Å and 5 Ba (1 at 2.79 and 4 at 2.81 Å)"}, "shortest_distances_of_other_pairs_Å": {"Ba–Fe": 3.37, "Ba–Ba": 3.86, "Fe–Fe": 3.97}, "lowest_mixture_of_other_formulas": [{"formula": "BaFeO3", "space_group": "R3m", "share_of_atoms": 0.588, "formation_energy_eV_per_atom": -2.208}, {"formula": "Ba2FeO4", "space_group": "I4/mmm", "share_of_atoms": 0.412, "formation_energy_eV_per_atom": -2.434, "structure_is_by_analogy": true}], "energy_above_that_mixture_meV_per_atom": 24}, "notes_on_the_results": {"notes": ["Through its 9 O, Ba1 shares faces with 5 Ba and 4 Fe, edges with 4 Ba, and corners with 8 Ba and 1 Fe. Through its 12 O, Ba2 shares faces with 6 Ba and 8 Fe, and corners with 12 Ba. Through its 6 O, Fe1 shares faces with 8 Ba, and corners with 6 Fe (Fe–O–Fe 180°). Through its 6 O, Fe2 shares faces with 8 Ba, and corners with 1 Ba and 5 Fe (Fe–O–Fe 179 to 180°).", "Another structure of this formula, one built by analogy with a form of Ba₄Ru₃O₁₀, in space group Cmce, lies 10 meV per atom below the crystal. That structure has a formation energy of −2.287 eV per atom and 14.2 Å³ per atom, and is listed with 34 atoms in its primitive cell. On its own mesh of k-points, that structure's gap is 0.6 eV in r²SCAN+U (a full calculation may find another magnetic order, and a gap that differs by about 1 eV).", "The Ba₂FeO₄ in the mixture lies 25 meV per atom below a measured form, which is in space group P2_1/c (COD 4318033).", "The Fe ions lie on a symmetry axis and, by a rough count from the net moment, may have their d level partly filled, and no run started from a Jahn–Teller distortion that alternates from ion to ion. So r²SCAN+U could have missed a gap that needs such a distortion, or an order of the orbitals or charges.", "Occupations of the d shells' natural orbitals, out of 1 for each spin, with U = 2.5 eV on Fe: Fe1, majority 1.00 × 3, 0.94, 0.91 and minority 0.26, 0.24, 0.16, 0.15 × 2; Fe2, majority 1.00 × 3, 0.90, 0.83 and minority 0.33, 0.26, 0.18 × 2, 0.15.", "The electrons with a U may settle in several states, and this is the lowest that a search found in this cell.", "The crystal comes out as a metal with its U, which suits insulators: a U favours moments, and an order of charges or orbitals that would open a gap can be missed."]}, "run_times": {"relaxation_and_ground_state": ["The learned potential PET-OMat, first guess at the structure, which DFT may not use (17 atoms): 7 s on 4 vCPUs (AMD EPYC).", "r²SCAN+U single point, 8 runs (17 atoms, spin-polarised): from 9 s (25 k-points, light settings) to 52 s (144 k-points, light settings) on 4 vCPUs (Intel Xeon), summing to 3.8 min.", "r²SCAN+U single point, 13 runs (spin-polarised): from 15 s (17 atoms, 200 k-points, light settings) to 3.1 min (68 atoms, 150 k-points) on 16 vCPUs, summing to 12 min.", "r²SCAN+U search for the lowest filling of the orbitals, 2 runs (17 atoms, 25 k-points, spin-polarised, light settings): 10 to 31 s each on 4 vCPUs (Intel Xeon).", "r²SCAN+U relaxation, 3 runs (spin-polarised): from 43 s (17 atoms, 243 k-points, 7 steps) to 80 s (34 atoms, 196 k-points, 4 steps) on 16 vCPUs, summing to 3.3 min.", "r²SCAN+U single point (17 atoms, 144 k-points, light settings): 32 s on 4 vCPUs (Intel Xeon).", "r²SCAN+U single point with band energies, 2 runs (17 atoms, 400 k-points, spin-polarised): 32 s (bands at 10 k-points) and 63 s (bands at 119 k-points) on 16 vCPUs (Intel Xeon).", "Together these used 4.8 vCPU-hours."]}}